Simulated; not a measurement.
{"formula": "CaMoF6", "space_group": "C2/m", "property": "altermagnetism and spin splitting", "method": {"name": "r²SCAN+U (U = 2.7 eV on Mo)", "program": "dft", "known_error": "Its classing of a given order agreed with a second analysis for all 137 antiferromagnets in our tests, so it is as sure as the calculated order and structure."}, "notes": ["These values belong to the calculated collinear order, which may well not be the real one, and another order would have others.", "The remaining notes are on the crystal's structure and ground state.", "The gap in r²SCAN+U may be too narrow, but a U on Mo or W can also open a gap in a crystal that is really a metal.", "r²SCAN+U can choose the wrong magnetic order, or give one to a crystal that really has none."], "caution": "The crystal's structure or ground state is in some doubt; see the notes after the results.", "structure": {"cell": {"a": 10.122, "b": 5.947, "c": 5.811, "beta": 125.65}, "sites": [["Ca", "2a", 0, 0, 0], ["Mo", "2d", 0, 0.5, 0.5], ["F", "4i", 0.2636, 0, 0.3454], ["F", "8j", 0.0411, 0.2689, 0.7709]], "relaxed_in": "r²SCAN+U (U = 2.7 eV on Mo)", "starting_structure": "a calculated one from the Alexandria database"}, "values": {"is_altermagnet": false, "largest_spin_moment_within_a_sphere_μB": 1.1}, "ground_state": {"method": "r²SCAN+U", "program": "dft", "energy_above_hull_meV_per_atom": 0, "magnetic_order": "antiferromagnetic", "kind_of_order_is_decided_in_this_method": false}, "notes_on_the_results": {"notes": ["In the calculated order, spins are opposed in 2/3 of the Mo–Mo pairs at 5.82 Å and in all at 5.87 Å. The real crystal's pattern can be another.", "It isn't an altermagnet, since a translation takes one spin's atoms to the other's, which makes the two spins' bands the same at every k-point. None of the orders that were searched is one.", "The remaining notes are on the crystal's structure and ground state.", "The crystal's relaxation moved far from the starting structure.", "The magnetic order is undecided, since the lowest states are too close to rank with confidence.", "The gap depends on the order: in r²SCAN+U and on the same k-points, another state, with a net moment of 2.0 μB per formula unit, has a gap that is 0.10 eV narrower."]}}